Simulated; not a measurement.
{"formula": "BaGe2", "space_group": "P-3m1", "property": "optical response and colour of a metal", "method": {"name": "r²SCAN", "program": "dft", "known_error": "In our tests on 21 metals, its reflectance near 633 nm missed the measured one by 4 percentage points in the median, but by 19 to 28 in copper, TiN and AuAl₂, and in an earlier test by 38 in VN."}, "notes": ["The spectrum is that of independent particles, without local fields or spin–orbit coupling. The free electrons' damping isn't calculated, but taken as 0.1 eV. The transitions between bands are smeared by 0.1 eV, and their lifetimes, which would smooth peaks and dips, are left out.", "A reflectance is a flat surface's at normal incidence, and the colour is that of its mirror reflection in daylight. They and ε are means over polarisations. The film is free-standing and has that mean ε, and the sunlight is AM1.5G. The sphere is far smaller than the wavelength, and a value for a range is a mean over photon energy.", "The lowest plasmon is taken as the first energy at which ε₁ rises through zero with an ε₂ under 2, or under 5 if that zero is sharp. The strongest peak of energy loss can lie far higher. Over 8 eV ε₁ often grazes zero, so the plasmon can be many eV wide, and another zero could have counted. Its energy hasn't been tested against measurement."], "caution": "The crystal's structure or ground state is in some doubt; see the notes after the results.", "structure": {"cell": {"a": 4.245, "c": 5.369}, "sites": [["Ba", "1a", 0, 0, 0], ["Ge", "2d", "1/3", "2/3", 0.4136]], "relaxed_in": "r²SCAN", "starting_structure": "a calculated one from the Alexandria database"}, "values": {"unscreened_plasma_energy_of_free_electrons_eV": 1.62, "least_unscreened_plasma_energy_over_polarisations_eV": 1.04, "polarisation_of_plasmon_and_onset": "across c", "lowest_plasmon_eV": 11.07, "interband_onset_eV": null, "reflectance_percent": {"450 nm": 48, "550 nm": 45, "633 nm": 46, "650 nm": 47}, "permittivity_at_633_nm": {"ε1": 10, "ε2": 17}, "interband_ε2": {"0.5 eV": 14, "0.75 eV": 16, "1 eV": 14, "1.25 eV": 12, "1.5 eV": 14, "2 eV": 17, "3 eV": 19, "5 eV": 9.1}, "colour_CIELAB": {"L*": 73, "a*": 2, "b*": -3, "C*": 4}, "sunlight_absorbed_by_an_opaque_piece_percent": 55, "daylight_through_a_10_nm_film_percent": 26, "width_of_hyperbolic_range_eV": 0.0, "absorption_of_a_small_sphere_in_water_um2_per_um3": {"400 to 700 nm": 11, "700 to 1350 nm": 3.5}, "mean_interband_ε2_from_800_to_2500_nm": 14}, "ground_state": {"method": "r²SCAN", "program": "dft", "energy_above_hull_meV_per_atom": 26, "magnetic_order": "none"}, "notes_on_the_results": {"notes": ["The free electrons' plasma energy is 1.62 eV (1.8 across c and 1.0 along c). The plasmon is given for light polarised across c, where the crystal conducts best. That polarisation's ε₁ first rises through zero at 0.28 eV, but with an ε₂ of 22 that is too damped to count as a plasmon. The lowest zero that is sharp, or has little loss, is the plasmon at 11.07 eV.", "Up to 8 eV, the mean ε₂ of the transitions between bands has local peaks of 16 at 0.7 eV, 18 at 1.8 eV and 20 at 2.8 eV. For light polarised across c, the ε₂ of the transitions between bands is already over 1 at 0.3 eV, the lowest energy that is looked at, so no onset is given. A clear window, in which it stays under 1 just above the plasmon, is looked for only where the plasmon lies under 5 eV.", "At 633 nm, depending on the polarisation, it reflects 47% across c and 45% along c, a contrast of 2 points.", "The absorption of a small sphere of it in water has no strong, clear peak between 0.5 and 5 eV, but rises to 62 μm² per μm³ by 5 eV. The sphere's plasmon needs ε₁ near −3.5 and a small ε₂.", "From 3.25 eV to 5.03 eV, ε₁ is negative for one polarisation and positive for another. But to count as hyperbolic it has to be larger in size than ε₂ in both, and no such range is 0.05 eV wide. Within that stretch it comes nearest at 4.06 eV, where ε is −8.0 + 15i across c and 5.3 + 10i along c.", "The remaining notes are on the crystal's structure and ground state.", "The crystal lies 26 meV per atom above another structure of this formula, one from the Materials Project in space group Pnma."]}, "run_times": {"this_property": ["r²SCAN single point with independent-particle optics (3 atoms, 800 k-points, 49 bands, k·p interpolation between the k-points): 31 s on 4 vCPUs (Intel Xeon)."]}}